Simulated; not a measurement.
{"formula": "Rb3UNp2Se6", "space_group": "C2/m", "property": "relaxed structure and formation energy", "method": {"name": "r²SCAN+rVV10", "program": "dft", "known_error": "On compounds of Pa to Cm in our tests, with or without rVV10, it missed over 50 measured formation enthalpies by 0.07 to 0.08 eV per atom and 147 volumes by 2.2% on average."}, "notes": ["A learned potential took the relaxation's first steps, and DFT finished it. No distortion of lower symmetry was looked for, except any that an order of spins or orbitals brings, so the crystal may be unstable against one.", "The values with spin–orbit coupling rest on a further run, with no atom moved and the spins started along c. All the others leave it out. With Pa to Cm we haven't tested the coupling's effect on the formation energy against measurement, and it can differ much between functionals and between programs.", "The hull is built from a list of measured and predicted phases of these elements, in the same method. Most of those were relaxed by a learned potential and then loosely by DFT, which in a few left the potential's cell as it was.", "In our tests the cohesive energies of Th to Cm missed by up to 1 eV per atom.", "A label such as Rb1 counts that element's sites, in the structure's order.", "The formation energy is relative to bcc Rb, α-U, α-Np and trigonal Se.", "Our list of phases has no other structure of this formula, so none was compared.", "A partly filled 5f shell has several states in r²SCAN, and a calculation can end in one that is up to 0.1 eV per atom above the lowest, with another gap and another ranking of the magnetic orders.", "The moments on uranium and neptunium are the spins alone, without the orbital moment, which opposes the spin and is usually as large or larger. The real moments on uranium and neptunium, and their order, may be quite different, or they may vanish.", "Uranium and neptunium have no stable isotopes, so this crystal is radioactive.", "With spin–orbit coupling a gap in r²SCAN+rVV10 is usually too narrow, so it needn't be nearer the real one than the gap without.", "r²SCAN+rVV10 can choose the wrong magnetic order, or give one to a crystal that really has none."], "structure": {"cell": {"a": 7.486, "b": 12.953, "c": 8.299, "beta": 107.41}, "sites": [["Rb", "2a", 0, 0, 0], ["Rb", "4g", 0, 0.333, 0], ["U", "2d", 0, 0.5, 0.5], ["Np", "4h", 0, 0.1669, 0.5], ["Se", "4i", 0.2354, 0, 0.7023], ["Se", "8j", 0.2339, 0.3333, 0.7022]], "relaxed_in": "r²SCAN+rVV10", "before_relaxation": {"source": "a calculated one from the Alexandria database", "space_group": "C2/m", "cell": {"a": 7.407, "b": 12.829, "c": 8.394, "beta": 107.11}, "sites": [["Rb", "2a", 0, 0, 0], ["Rb", "4g", 0, 0.3328, 0], ["U", "2d", 0, 0.5, 0.5], ["Np", "4h", 0, 0.1666, 0.5], ["Se", "4i", 0.2351, 0, 0.6967], ["Se", "8j", 0.2308, 0.3347, 0.6967]]}}, "values": {"formation_energy_eV_per_atom": -1.738, "energy_above_hull_meV_per_atom": 0, "cohesive_energy_eV_per_atom": 4.62, "band_gap_eV": 0.23, "gap_is_direct": false, "least_direct_gap_eV": 0.31, "density_g_per_cm3": 6.24, "volume_Å3_per_atom": 32.0, "magnetic_order": "ferromagnetic", "kind_of_order_is_decided_in_this_method": null, "net_moment_μB_per_formula_unit": 11.0, "formation_energy_with_spin_orbit_eV_per_atom": -1.694, "band_gap_with_spin_orbit_eV": 0.0, "dimensions_of_bonding": 3, "is_polar": false, "nearest_neighbours_Å": {"Np–Se": 2.96, "U–Se": 2.96, "Rb–Se": 3.43}, "neighbours": {"Rb1": "6 Se (4 at 3.43 and 2 at 3.44 Å) [RbSe₆ octahedron, angles 78 to 102°]", "Rb2": "6 Se at 3.43 Å [RbSe₆ octahedron, angles 78 to 102°]", "U": "6 Se at 2.96 Å [USe₆ octahedron, angles 86 to 94°]", "Np": "6 Se (4 at 2.96 and 2 at 2.97 Å) [NpSe₆ octahedron, angles 86 to 94°]", "Se1": "1 U at 2.96 Å, 2 Np at 2.97 Å and 3 Rb (2 at 3.43 and 1 at 3.44 Å)", "Se2": "2 Np at 2.96 Å, 1 U at 2.96 Å and 3 Rb at 3.43 Å"}, "lowest_mixture_of_other_formulas": [{"formula": "RbNpSe2", "space_group": "R-3m", "share_of_atoms": 0.667, "formation_energy_eV_per_atom": -1.794, "structure_is_from": "Alexandria"}, {"formula": "RbUSe2", "space_group": "R-3m", "share_of_atoms": 0.333, "formation_energy_eV_per_atom": -1.616, "structure_is_from": "Alexandria"}], "energy_above_that_mixture_meV_per_atom": -3}, "notes_on_the_results": {"notes": ["Through its 6 Se, U shares edges with 6 Np. Through its 6 Se, Np shares edges with 3 U and 3 Np. That count leaves out Rb.", "The band gap is indirect, from Γ to the zone-boundary point k = (0, 1, 0). Both edges of the gap belong to the majority spin. The least direct gap within one spin lies at the zone-boundary point k = (0.5, 0.5, −0.5). r²SCAN puts the filled 5f levels of uranium and neptunium too high and the empty ones too low, so the real gap may be much wider than r²SCAN's. Here k is in the reciprocal axes of the conventional cell.", "With spin–orbit coupling any gap is at most 0.03 eV.", "A run with spin–orbit coupling can settle in several states, so it was started both afresh and from the saved density of a run without the coupling. The start from the density gives the values with the coupling, since it ended 115 meV per uranium or Np atom below the fresh start, which had no gap, or one under 0.05 eV. These starts can't rule out a still lower state. Each run that read the density was on the DFT code, and its time includes a repeat of the run that saved it."]}, "run_times": {"relaxation_and_ground_state": ["The learned potential PET-OMat, first guess at the structure, which DFT may not use (12 atoms): 9 s on 4 vCPUs (AMD EPYC).", "r²SCAN+rVV10 single point, 6 runs (12 atoms, spin-polarised): from 2.9 min (36 k-points, light settings) to 9.6 min (32 k-points, light settings) on 4 vCPUs (Intel Xeon), summing to 31 min.", "r²SCAN+rVV10 single point, 17 runs (spin-polarised): from 53 s (12 atoms, 42 k-points, light settings) to 7.5 min (24 atoms, 18 k-points, light settings) on 16 vCPUs, summing to 48 min.", "r²SCAN+rVV10 single point, 2 runs (spin-polarised): 5.9 min (48 atoms, 12 k-points, light settings) and 31 min (24 atoms, 64 k-points) on 32 vCPUs (Intel Xeon).", "r²SCAN+rVV10 relaxation (12 atoms, 100 k-points, spin-polarised, 5 steps): 8.6 min on 16 vCPUs (Intel Xeon).", "r²SCAN+rVV10 relaxation (24 atoms, 32 k-points, spin-polarised, 4 steps): 38 min on 32 vCPUs (Intel Xeon).", "r²SCAN+rVV10 relaxation, with its SCF unconverged (24 atoms, 32 k-points, spin-polarised): 5.6 min on 16 vCPUs (Intel Xeon).", "r²SCAN+rVV10 single point, with its SCF unconverged (24 atoms, 64 k-points, spin-polarised): 9.2 min on 16 vCPUs (Intel Xeon).", "r²SCAN+rVV10 single point with band energies, 3 runs (12 atoms, spin-polarised): from 53 s (32 k-points, bands at 11 k-points) to 98 s (128 k-points, bands at 118 k-points) on 16 vCPUs (AMD EPYC), summing to 4.0 min.", "r²SCAN+rVV10+SOC single point with band energies (12 atoms, 32 k-points, bands at 11 k-points): 3.3 min on 16 vCPUs (AMD EPYC).", "r²SCAN+rVV10+SOC single point with band energies (12 atoms, 32 k-points, bands at 11 k-points): 21 min on 4 vCPUs (Intel Xeon).", "Together these used 65 vCPU-hours."]}}